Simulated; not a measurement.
{"formula": "Y2ZnSe4", "space_group": "Fd-3m", "property": "point defect", "of": {"defect": "Li on Zn's site"}, "method": {"name": "HSE06 supercell at one k-point, with the atoms held where r²SCAN+rVV10 left them after a search in PBEsol, and corrected for its size", "program": "VASP 6.6.1, with our DFT code for the band gap and the permittivities, and pydefect 0.10.1 for the correction"}, "notes": ["Charges from +1 to −1 were calculated, in a supercell of 56 atoms whose images lie 11.4 Å apart. There, at one mean-value k-point, away from Γ, VASP relaxed eight defect structures with PBEsol, and then, with r²SCAN+rVV10, the best at each charge that the defect held. A relaxation stops, often at its first step in the second functional, once it is predicted to gain under 4 meV more in the first or 8 meV in the second, and that gain is counted. One that runs out of steps may have up to 50 meV left. The size correction (after Kumagai and Oba) uses a static permittivity of 14.6.", "Only the nearest neighbours are listed, so longer bonds may be left out.", "A shallow level's depth isn't the hybrid's own, since the model takes its mass and permittivity from the study in r²SCAN.", "The remaining notes are on the crystal's structure and ground state.", "A real form can lie above another if it is made at high pressure or temperature. DFT can also misrank two forms, as r²SCAN puts rutile above anatase, and hcp Co above bcc."], "caution": "Some of these results are doubtful; see the notes after them.", "structure": {"origin_choice": 2, "cell": {"a": 11.412}, "sites": [["Y", "16c", 0, 0, 0], ["Zn", "8b", 0.375, 0.375, 0.375], ["Se", "32e", 0.2492, 0.2492, 0.2492]], "relaxed_in": "r²SCAN+rVV10", "starting_structure": "a calculated one from the Materials Project"}, "values": {"host_band_gap_eV": 1.06, "stable_charges": [0, -1], "transition_levels": [{"charges": "0/-1", "above_valence_band_eV": 0.05, "below_conduction_band_eV": 1.01, "kind": "shallow acceptor"}]}, "ground_state": {"method": "r²SCAN+rVV10", "program": "our DFT code", "energy_above_hull_meV_per_atom": 47, "magnetic_order": "none"}, "notes_on_the_results": {"notes": ["VASP then ran HSE06 on two of the defect's structures and on the perfect cell, with the atoms held. Those are the states that were stable in r²SCAN or might become so, and the hybrid hasn't tested any other charge. The valence-band top is the perfect cell's highest level, moved by r²SCAN's step from its k-point to the true top, and the gap of 1.1 eV is HSE06's by our DFT code.", "As the Fermi level rises through the gap, the defect's charge goes from 0 to −1. (0/−1) is shallow: no deeper state of its hole was found, and a hydrogen-like model with a calculated band mass of 0.8 free-electron masses binds it by roughly 0.051 eV. No positive state was found to be stable in the gap.", "Counting from the valence-band top, the study from r²SCAN+rVV10's energies, in the same gap, has (0/−1) shallow, about 0.051 eV from the valence-band top by a hydrogen-like model.", "At a charge of −1, it has 4 Se at 2.56 to 2.59 Å, where Zn had 4 Se at 2.49 Å.", "In HSE06 some of the charge is in a band at a charge of 0, so that state is left out.", "These further numbers aren't settled. A state at a charge of 0 isn't counted, since some of the charge is in a band. If it is counted, then by HSE06's own states, at 0 and −1, (0/−1) lies 0.05 eV above the valence-band top. The energy of so spread a hole depends on the cell. At its one k-point, the perfect crystal's highest filled level lies 0.14 eV below the valence-band top, and the hole gains up to 0.09 eV by exchange with itself.", "The remaining notes are on the crystal's structure and ground state.", "Another structure of this formula, one built by analogy with a form of Y₂ZnS₄, in space group Pnma, lies 24 meV per atom below the crystal.", "At its size, the gap in r²SCAN+rVV10 is typically 20 to 40% too narrow, by our tests, and can be under half the real one."], "on_the_method": {"known_error": "Only two deep acceptors' levels were checked, which were 0.06 and 0.13 eV deeper than measured."}}, "run_times": {"this_property": ["Our DFT code, r²SCAN single point, 2 runs (14 atoms): 7 s (3×3×3 k-mesh) and 12 s (5×5×5 k-mesh) on 4 vCPUs (AMD EPYC).", "Our DFT code, r²SCAN single point with band energies, 2 runs (14 atoms, 4×4×4 k-mesh): 11 s (bands at 2 k-points) and 21 s (bands at 32 k-points) on 4 vCPUs (AMD EPYC).", "Our DFT code, HSE06 single point (14 atoms, 4×4×4 k-mesh): 40 s on 16 vCPUs (Intel Xeon).", "Our DFT code, r²SCAN single point with band energies (14 atoms, 4×4×4 k-mesh, bands at 4 k-points): 13 s on 4 vCPUs (Intel Xeon).", "Our DFT code, r²SCAN DFPT Γ-point phonons, permittivity and Born charges with their ground state (14 atoms, 5×5×5 k-mesh, 7×7×7 k-mesh for the density and further k-points of its own for the field's response): 74 s on 16 vCPUs (AMD EPYC).", "pydefect, finite-size charge corrections, 8 runs: 2 s each on 4 vCPUs (Intel Xeon), summing to 16 s.", "Its runs, timed or not, include those on the perfect crystal, and the semilocal search for the defect's structures."]}}